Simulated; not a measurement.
{"formula": "PtGeSeS2", "space_group": "C2/m", "property": "electronic permittivity and Born charges", "method": {"name": "HSE06 perturbation theory, with the ions held, on the structure from r²SCAN+rVV10", "program": "dft", "known_error": "In our tests of HSE06 on 19 crystals without moments, the electronic permittivity was typically 2% from the measured one, and at worst 35% too low."}, "notes": ["The indices and the reflectance, at normal incidence, hold well below the gap and above the vibrations, and the polarisability is by Clausius and Mossotti's relation. A single permittivity is a mean over directions, and the single index and the reflectance follow from the mean electronic permittivity. The principal indices are listed lowest first, and the birefringence is their spread.", "Tensors have x along a and y in the plane of a and b, and a Born tensor is that of the atom at its site's listed position, with a row for each direction of the field. An element's sites are numbered in the structure's order.", "The structure's stability wasn't tested in HSE06.", "The values leave out spin–orbit coupling.", "The remaining notes are on the crystal's structure and ground state.", "The gap in r²SCAN+rVV10 is typically 20 to 30% too narrow, by our tests."], "caution": "Some of these results are doubtful; see the notes after them.", "values": {"electronic_permittivity": 6.77, "refractive_index": 2.6, "principal_refractive_indices": [2.356, 2.492, 2.924], "birefringence": 0.568, "reflectance_below_the_gap": 0.198, "electronic_polarisability_Å3_per_formula_unit": 17.8, "electronic_permittivity_tensor": [[5.55, 0, 0.04], [0, 8.55, 0], [0.04, 0, 6.21]], "born_charges_e": [{"site": "Pt", "mean": 0.32, "tensor": [[-0.42, 0, 0.05], [0, 1.35, 0], [0.07, 0, 0.05]]}, {"site": "Ge", "mean": 2.47, "tensor": [[1.9, 0, -0.05], [0, 3.09, 0], [0.03, 0, 2.43]]}, {"site": "Se", "mean": -0.42, "tensor": [[-0.24, 0, -0.05], [0, -0.63, 0], [-0.28, 0, -0.4]]}, {"site": "S1", "mean": -1.6, "tensor": [[-0.65, 0, -0.08], [0, -2.81, 0], [-0.12, 0, -1.33]]}, {"site": "S2", "mean": -0.77, "tensor": [[-0.59, 0, 0.13], [0, -0.99, 0], [0.3, 0, -0.74]]}]}, "structure": {"cell": {"a": 14.471, "b": 3.525, "c": 9.417, "beta": 109.75}, "sites": [["Pt", "4i", 0.1224, 0, 0.4894], ["Ge", "4i", 0.4201, 0, 0.1913], ["Se", "4i", 0.4051, 0, 0.6986], ["S", "4i", 0.1271, 0, 0.9644], ["S", "4i", 0.3278, 0, 0.3407]], "relaxed_in": "r²SCAN+rVV10", "starting_structure": "a calculated one from the Open Quantum Materials Database"}, "ground_state": {"method": "r²SCAN+rVV10", "program": "dft", "energy_above_hull_meV_per_atom": 78, "magnetic_order": "none"}, "notes_on_the_results": {"notes": ["Those differ slightly, which adds to the error of any difference between the runs, and can by itself fail a check.", "The field's k-mesh was a little too coarse. So HSE06's response is corrected by two thirds of the change that r²SCAN shows from that mesh to a converged one, since HSE06's electronic permittivity changed by about that share in our tests. Uncorrected, the mean electronic permittivity is 6.60.", "Where the gap without exact exchange is narrow or closed, as it is here, HSE06's electronic permittivity can be far off."]}, "run_times": {"this_property": ["HSE06 single point (10 atoms, 36 k-points): 9 s on 16 vCPUs (AMD EPYC).", "HSE06 DFPT permittivity and Born charges with their ground state (10 atoms, 36 k-points): 16 min on 16 vCPUs (Intel Xeon).", "r²SCAN DFPT permittivity and Born charges with their ground state (10 atoms, 36 k-points): 40 s on 16 vCPUs (AMD EPYC).", "r²SCAN DFPT permittivity and Born charges with their ground state (10 atoms, 108 k-points, further k-points of its own for the field's response): 38 s on 16 vCPUs (AMD EPYC).", "Together these used 4.6 vCPU-hours."]}}